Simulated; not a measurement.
{"formula": "Sm4N2S3", "space_group": "C2/m", "property": "band gap", "method": {"name": "HSE06, without phonons or spin–orbit coupling", "program": "our DFT code", "known_error": "In our tests on six semiconductors with 4f electrons in the core, HSE06's gap was narrower than the measured one, mostly an edge of absorption, by 0.35 eV on average and by up to 0.6."}, "notes": ["Real 4f levels can lie within the gap, and absorb light below it.", "Coordinates of k are in the reciprocal axes of the conventional cell.", "The remaining notes are on the crystal's structure and ground state.", "Sm is calculated as trivalent, with its 4f electrons held in the core, so their moment and levels are left out. Its PAW file is pslibrary's, regenerated with an added f projector that was set by agreement with VASP."], "caution": "The crystal's structure or ground state is in some doubt; see the notes after the results.", "values": {"band_gap_eV": 2.12, "gap_type": "indirect", "valence_top_at": "zone-boundary point k = (1, 0, −0.5)", "conduction_bottom_at": "zone-boundary point k = (1, 0, 0)", "least_direct_gap_eV": 2.16, "least_direct_gap_at": "zone-boundary point k = (1, 0, −0.5)"}, "structure": {"cell": {"a": 13.246, "b": 3.927, "c": 10.137, "beta": 128.82}, "sites": [["Sm", "4i", 0.2439, 0, 0.3529], ["Sm", "4i", 0.4367, 0, 0.1441], ["N", "4i", 0.3543, 0, 0.6397], ["S", "2a", 0, 0, 0], ["S", "4i", 0.1698, 0, 0.781]], "relaxed_in": "r²SCAN", "starting_structure": "a measured one from the Crystallography Open Database"}, "ground_state": {"method": "r²SCAN", "program": "our DFT code", "energy_above_hull_meV_per_atom": 0, "band_gap_eV": 1.56, "magnetic_order_without_4f_moments": "none"}, "notes_on_the_results": {"notes": ["The remaining notes are on the crystal's structure and ground state.", "Learned potentials relaxed some other structures of this formula and put them higher, and DFT didn't calculate them, so one may still be lower."]}, "run_times": {"this_property": ["Our DFT code, HSE06 single point with band energies (9 atoms, 60 k-points, bands at 3 k-points): 1.8 min on 16 vCPUs (AMD EPYC)."]}}